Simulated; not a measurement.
{"formula": "VMoCr2", "space_group": "P4/mmm", "property": "orbital make-up of the electronic states", "method": {"name": "r²SCAN, with Löwdin's projections of the states", "program": "our DFT code", "known_error": "In our tests on 61 crystals, our DFT code and VASP agreed within 0.05 eV on a centre and 1 point on a share nine times in ten, but another choice of orbitals often changes a share by 10 to 60% of itself, and typically moves a centre by 0.1 eV, or by 0.3 for an early metal's d and 0.7 for a metal's p."}, "notes": ["Our DFT code projects the states on free atoms' orbitals, made orthogonal by Löwdin's method, and our own script averages over energy, so counts and shares are approximate.", "A shell's centre is the mean energy of the middle 80% of its filled states, over all its element's atoms, and its marks are the means around their 10% and 90% points. Its count includes its share of the bonds, so a formally empty shell has one too.", "Energies are from the Fermi level, and states are counted down to −17 eV. A shell may have gaps between its marks, so its centre is a mean and needn't be a level. Weight in a distant band can pull a mark far out, and the centre too.", "Densities of states are of both spins, and are converged to about 5%, except beside narrow peaks and in dips. Those at the Fermi level are averaged over about 0.1 eV, so beside a steep edge they take in its tail.", "The rest of the states lies in shells that aren't named, such as most elements' outer s, or in no orbital, as between the atoms. Most metals' empty p shells aren't projected on, so their neighbours' counts and shares take in part of that weight.", "The remaining notes are on the crystal's structure and ground state.", "r²SCAN puts the magnetic metals Cr, Fe and Co too low in energy beside many of their compounds, so one that has been made can seem unstable, most of all where that element is among its competing phases.", "r²SCAN can give a metal moments that are too large, or that the real one lacks, and can choose the wrong order."], "values": {"filled_shells": {"V 3d": {"electrons_per_atom": 3.8, "centre_eV": -1.6, "lower_mark_eV": -3.4, "upper_mark_eV": -0.4}, "Mo 4d": {"electrons_per_atom": 5.3, "centre_eV": -2.62, "lower_mark_eV": -4.1, "upper_mark_eV": -0.9}, "Cr 3d": {"electrons_per_atom": 5.2, "centre_eV": -1.8, "lower_mark_eV": -3.6, "upper_mark_eV": -0.5}}, "states_at_the_fermi_level_per_eV_per_atom": 0.44, "mean_states_per_eV_per_atom_in_ranges_from_the_fermi_level": {"−1.5 to 0 eV": 1.41, "−0.3 to 0 eV": 0.71, "0 to 0.3 eV": 0.39, "0 to 1.5 eV": 0.58}, "shares_at_the_fermi_level_percent": {"Cr 3d": 39, "V 3d": 24, "Mo 4d": 15, "the rest": 22}, "states_at_the_fermi_level_per_eV_per_atom_of_its_element": {"V 3d": 0.42, "Mo 4d": 0.26, "Cr 3d": 0.34}}, "structure": {"cell": {"a": 4.212, "c": 2.985}, "sites": [["V", "1a", 0, 0, 0], ["Mo", "1c", 0.5, 0.5, 0], ["Cr", "2e", 0, 0.5, 0.5]], "relaxed_in": "r²SCAN", "starting_structure": "a calculated one from the Alexandria database"}, "ground_state": {"method": "r²SCAN", "program": "our DFT code", "energy_above_hull_meV_per_atom": 124, "magnetic_order": "ferrimagnetic"}, "notes_on_the_results": {"notes": ["Within 1.5 eV of the Fermi level the density of states, per eV and atom and averaged over about 0.1 eV, is highest (2.00) at the upper end of that range. Within 1.5 eV of the Fermi level it is lowest (0.34) at +0.85 eV."]}, "run_times": {"this_property": ["Our DFT code, r²SCAN single point with density of states (4 atoms, 972 k-points, 5,632-point k-mesh for the density of states, spin-polarised): 1.8 min on 4 vCPUs (Intel Xeon)."]}}